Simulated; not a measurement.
{"formula": "Zr2Si", "space_group": "P-62m", "property": "Bader charges", "method": {"name": "r²SCAN, with Bader's analysis of the density", "program": "our DFT code", "known_error": "In our tests on over 100 crystals, our DFT code's and VASP's mean charges of an element differed by 0.01 e in the median, and by about 0.3 e at most, in perchlorates, where our DFT code's match a calculation with all the electrons."}, "notes": ["Sites are numbered by element in the order of the structure's list, and are given only where an element's atoms differ by 0.05 e or more.", "A Bader charge is not an oxidation state: in a salt it's usually smaller, and in an alloy it also counts how the atoms share the space.", "Our own script averages the atoms' charges, and gives any maximum of the density on a bond between two like atoms of a non-metal or metalloid to those atoms.", "Electrons between the atoms, as in an electride, count as an atom's unless the density has a maximum there."], "structure": {"cell": {"a": 7.379, "c": 3.785}, "sites": [["Zr", "3f", 0.4051, 0, 0], ["Zr", "3g", 0.7441, 0, 0.5], ["Si", "1a", 0, 0, 0], ["Si", "2d", "1/3", "2/3", 0.5]], "relaxed_in": "r²SCAN", "starting_structure": "a calculated one from the Alexandria database"}, "values": {"mean_charges_e": {"Zr": 1.03, "Si": -2.07}, "charges_of_unlike_sites_e": {"Zr1": 1.09, "Zr2": 0.98, "Si1": -2.22, "Si2": -1.99}, "mean_basin_volumes_Å3": {"Zr": 17.2, "Si": 25.1}}, "ground_state": {"method": "r²SCAN", "program": "our DFT code", "energy_above_hull_meV_per_atom": 56, "magnetic_order": "none"}, "notes_on_the_results": {"notes": ["The remaining notes are on the crystal's structure and ground state.", "The crystal lies 56 meV per atom above another structure of this formula, a measured one (COD 2310931) in space group I4/mcm."]}, "run_times": {"this_property": ["Our DFT code, r²SCAN single point with Bader charges (9 atoms, 637 k-points): 35 s on 4 vCPUs (AMD EPYC)."]}}